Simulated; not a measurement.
{"formula": "Ta2Nb4W", "space_group": "P-1", "property": "Bader charges", "method": {"name": "r²SCAN, with Bader's analysis of the density", "program": "our DFT code", "known_error": "In our tests on over 100 crystals, our DFT code's and VASP's mean charges of an element differed by 0.01 e in the median, and by about 0.3 e at most, in perchlorates, where our DFT code's match a calculation with all the electrons."}, "notes": ["A Bader charge is not an oxidation state: in a salt it's usually smaller, and in an alloy it also counts how the atoms share the space.", "Our own script averages the atoms' charges, and gives any maximum of the density on a bond between two like atoms of a non-metal or metalloid to those atoms.", "Electrons between the atoms, as in an electride, count as an atom's unless the density has a maximum there.", "The values leave out spin–orbit coupling."], "values": {"mean_charges_e": {"Ta": 0.03, "Nb": 0.18, "W": -0.77}, "mean_basin_volumes_Å3": {"Ta": 17.9, "Nb": 16.9, "W": 20.1}}, "structure": {"cell": {"a": 2.852, "b": 7.103, "c": 7.129, "alpha": 117.78, "beta": 97.95, "gamma": 97.17}, "sites": [["Ta", "2i", 0.2862, 0.7165, 0.1389], ["Nb", "2i", 0.131, 0.86, 0.5749], ["Nb", "2i", 0.4344, 0.5751, 0.7159], ["W", "1a", 0, 0, 0]], "relaxed_in": "r²SCAN", "starting_structure": "a calculated one from the Alexandria database"}, "ground_state": {"method": "r²SCAN", "program": "our DFT code", "energy_above_hull_meV_per_atom": 23, "magnetic_order": "none"}, "run_times": {"this_property": ["Our DFT code, r²SCAN single point with Bader charges (7 atoms, 833 k-points): 20 s on 16 vCPUs (AMD EPYC)."]}}